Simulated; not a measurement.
{"fragment": "CpH", "formula": "C5H6", "abbreviations": {"CpH": "cyclopentadiene, C5H6"}, "face": "HfSi(210)", "about": "Part of a network of reactions for the thermal atomic layer deposition of HfSi on itself. The slab was cut from the crystal at rev-vdW-DF2's lattice (a = 6.878, b = 3.778, c = 5.234 Å), and is 6.0 Å thick, with its lowest 42% of atoms held and Si outermost. In rev-vdW-DF2 it had the lowest surface energy of 39 endings of 9 low-index faces that aren't polar, each in its smallest cell, at chemical potentials midway between those of the film's equilibria with its two neighbouring solids. In rev-vdW-DF2's tests of this slab with Cl, CO and an adatom, a finer k-mesh than the energies' moved an energy of adsorption by up to 0.004 eV (0.2%), a wider cell (where the site was the same) by 0.009 eV (0.5%), and more held layers by 0.07 eV (4.1%), where the percentages are of those energies' mean size.", "method": "Plane-wave PAW DFT. rev-vdW-DF2 made the structures and vibrations, from starts that learned potentials proposed, and r²SCAN+rVV10, optB88-vdW and RPBE are single points on those structures. optB88-vdW is close kin to rev-vdW-DF2, so their agreement shows little, and RPBE has no dispersion, so it binds large fragments too weakly. A star marks what is adsorbed. Each fragment is alone in its cell on a clean face, where a film that grows is crowded and rough. Energies are electronic, with no zero-point energy unless they say so. The slab is Hf24Si24, with its lowest 20 atoms held, in a cell of 1.07 nm² by 22.5 Å, with a dipole correction. Its k-mesh is 2×2 shifted for structures and 3×3 for energies, which are extrapolated from a Gaussian smearing of 0.2 eV. Each energy had a search for lower electronic states. rev-vdW-DF2's also tested for a magnet, and the other methods have spin only where it found one. Free molecules and solids were relaxed in rev-vdW-DF2 too, in cells and meshes of their own, and each method has one cutoff for them and the slab. Atoms count as bonded within 1.22 times the sum of their covalent radii plus 0.1 Å, and hollows of different stacking aren't told apart. Wavenumbers are with the slab held still, so by the reduced mass the stretch of a bond to one of its atoms is too low, by up to about half where that atom is much the lighter.", "search": "The learned potential PET-MAD relaxed 112 starts, which were made by docking it at random sites. It then tried 96 changes to the lowest. Another learned potential relaxed 144 more starts. DFT relaxed 5 of the proposed structures.", "known_errors": ["Against 9 binding energies of H, O and small molecules on Ru, Rh and Ir, derived from measurements, the mean absolute error was 0.33 eV (29% of the mean size) in rev-vdW-DF2, 0.49 (43%) in r²SCAN+rVV10, 0.33 (29%) in optB88-vdW and 0.29 (25%) in RPBE. In rev-vdW-DF2, all of them were too strong. RPBE's error is mostly that of NH₃ and two alkanes, which it binds too weakly or not at all. In rev-vdW-DF2, 7 differences between them of over 0.2 eV (0.61 on average) were 25% off, and 100% had the right sign. So rev-vdW-DF2 missed our pass mark (0.2 eV and 25%, with differences under 50% off and 85% right in sign). Trends between faces are barely tested. No measured case had a halogen, a precursor or a large ligand, or was on Mo or a compound.", "A random 75 early fragments were searched again, about three times as hard and from another seed. In rev-vdW-DF2 that found a state over 0.1 eV lower (3% of a mean formation energy) in 6 of them, by at most 0.8 eV. The larger ones among them had had about 50 to 65 starts on PET-MAD, where later ones have 112."], "first_starts_that_became_something_else_on_PET-MAD": {"cyclo[CCHCH2CHCH]* + H*": 2}, "adsorption_energy_eV": {"reaction": "CpH(g) → CpH*", "rev-vdW-DF2": -1.17, "r²SCAN+rVV10": -1.24, "optB88-vdW": -1.12, "RPBE": 0.08, "range": "1.32 eV, 146% of their mean size (0.12 eV without RPBE)", "signs": "differ, but only by RPBE's"}, "formation_energy_eV": {"reaction": "5 CH4(g) → CpH* + 7 H2(g)", "rev-vdW-DF2": 4.83, "r²SCAN+rVV10": 5.52, "optB88-vdW": 4.85, "RPBE": 6.58, "range": "1.75 eV, 32% of their mean size (0.69 eV without RPBE)", "signs": "agree"}, "desorption": {"about": "Whole, by detailed balance with an ideal gas, assuming that every collision sticks with no barrier, on 15 sites a nm². It may react sooner. The adsorbate's atoms vibrate harmonically on a rigid slab, with imaginary modes and those under 50 cm⁻¹ raised to that, which understates the entropy of what is loosely bound.", "°C": [200, 300, 400], "rev-vdW-DF2_zero_point_change_on_adsorbing_eV": 0.02, "free_energy_of_adsorption_at_10_Pa_eV": {"rev-vdW-DF2": [0.18, 0.45, 0.73], "r²SCAN+rVV10": [0.11, 0.38, 0.65], "optB88-vdW": [0.22, 0.5, 0.77]}, "log10_rate_constant_per_s": {"rev-vdW-DF2": [5.9, 7.9, 9.4], "r²SCAN+rVV10": [5.1, 7.3, 8.8], "optB88-vdW": [6.3, 8.3, 9.7], "range": [1.2, 1.0, 0.9]}, "unbound_at_this_structure_or_too_weakly_bound_for_a_rate_in": ["RPBE"]}, "in_rev-vdW-DF2": {"bonded": "C to 1 Hf (×2); C to 2 Hf; C to 1 Si", "bonds_to_the_slab_Å": {"C1–Hf(s)": [2.47], "C3–Hf(s)": [2.53, 2.57], "C5–Si(s)": [1.96], "C10–Hf(s)": [2.59]}, "own_bonds_Å": {"C1–C3": 1.44, "C3–C5": 1.53, "C5–C7": 1.55, "C1–C10": 1.39, "C7–C10": 1.52}, "bader_charge_e": -1.11, "bader_charges_e": {"C1": -0.15, "C3": -0.37, "C5": -0.58, "C7": 0.04, "C10": -0.18}, "work_function_eV": {"clean": 4.4, "with_it": 3.92}, "d_band_centre_of_the_bonded_atoms_when_clean_eV": 1.42, "largest_move_of_a_slab_atom_Å": 0.28, "wavenumbers_cm-1": "80 108 147 212 251 310 464 565 676 728 777 814 860 876 915 936 978 1014 1026 1068 1126 1160 1213 1251 1329 1425 1449 2801 2868 2934 2948 3093 3115", "poses_and_their_eV_above_it_on_the_structures_mesh": [["C to 1 Hf (×2); C to 2 Hf; C to 1 Si", 0.0], ["C to 1 Hf (×3); C to 1 Si", 0.12], ["C to 1 Hf (×4)", 0.22], ["C to 1 Hf (×2)", 0.25]], "structure_Å": "C1 0.00 0.00 1.94; H2 -0.48 -0.98 1.96; C3 1.30 0.25 1.38; H4 2.06 -0.56 1.45; C5 1.67 1.69 1.73; H6 2.64 1.76 2.25; C7 0.48 2.24 2.56; H8 0.19 3.27 2.27; H9 0.72 2.27 3.64; C10 -0.60 1.20 2.32; H11 -1.59 1.26 2.78; Hf(s) -0.45 1.04 -0.26; Hf(s) 2.46 -0.31 -0.85; Si(s) 1.84 2.63 0.02"}, "run_times": ["a search for a fragment's poses with the learned potential PET-MAD (59 atoms): 338 s on 16 vCPUs (Intel Xeon).", "relaxations with a learned potential, and not DFT (59 atoms): 14 s on one shared H100.", "rev-vdW-DF2 relaxation of a slab, 6 runs (48 to 59 atoms): 69 to 371 s each on 16 vCPUs (AMD EPYC, Intel Xeon).", "rev-vdW-DF2 single point on a slab, with a search for lower electronic states, 3 runs (48 to 59 atoms): 25 to 1,442 s each on 16 vCPUs (Intel Xeon).", "r²SCAN+rVV10 single point on a slab, with a search for lower electronic states, 2 runs (48 to 59 atoms): 90 to 201 s each on 16 vCPUs (AMD EPYC, Intel Xeon).", "optB88-vdW single point on a slab, with a search for lower electronic states, 2 runs (48 to 59 atoms): 50 to 71 s each on 16 vCPUs (AMD EPYC, Intel Xeon).", "RPBE single point on a slab, with a search for lower electronic states, 2 runs (48 to 59 atoms): 24 to 49 s each on 16 vCPUs (AMD EPYC).", "rev-vdW-DF2 force constants of an adsorbate by finite differences in the DFT code, 2 runs (59 atoms): 322 to 502 s each on 16 vCPUs (AMD EPYC, Intel Xeon)."]}